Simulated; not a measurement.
{"formula": "Ba4AgTlI2", "space_group": "P2/m", "property": "relaxed structure and formation energy", "method": {"name": "r²SCAN+rVV10", "program": "our DFT code", "known_error": "On compounds with a large volume per atom in our tests, it missed measured formation enthalpies by 0.06 eV per atom and volumes by 1.7% on average. Its competing phases and elements may have used any of our builds. Put on one zero, their energies agreed within 0.13 meV per atom in nine of ten, but about one magnetic run in fifty ended in another state."}, "notes": ["A learned potential took the relaxation's first steps, and DFT finished it. No distortion of lower symmetry was looked for, except any that an order of spins or orbitals brings, so the crystal may be unstable against one.", "The values with spin–orbit coupling rest on a further run, with no atom moved and the spins started along c. All the others leave it out. In our tests on six compounds, our DFT code and VASP differed by 0.01 eV per atom on average in the coupling's effect on the formation energy.", "The hull is built from a list of measured and predicted phases of these elements, in the same method. Most of those were relaxed by a learned potential and then loosely by DFT, which in a few left the potential's cell as it was.", "In our tests the cohesive energies of 22 transition metals missed by 0.4 eV per atom on average, and a compound carries its elements' errors in proportion.", "Without spin–orbit coupling, which lowers free atoms of Tl, Pb, Bi and Po, the cohesive energy is too high.", "The states at the Fermi level are averaged over about 0.1 eV.", "A label such as Ba1 counts that element's sites, in the structure's order.", "The formation energy is relative to bcc Ba, fcc Ag, hcp Tl and solid I₂.", "Our list of phases has no other structure of this formula, so none was compared."], "caution": "Some of these results are doubtful; see the notes after them.", "structure": {"cell": {"a": 8.313, "b": 4.736, "c": 9.273, "beta": 107.01}, "sites": [["Ba", "2m", 0.252, 0, 0.7695], ["Ba", "2n", 0.2405, 0.5, 0.2235], ["Ag", "1a", 0, 0, 0], ["Tl", "1e", 0.5, 0.5, 0], ["I", "1f", 0, 0.5, 0.5], ["I", "1g", 0.5, 0, 0.5]], "relaxed_in": "r²SCAN+rVV10", "before_relaxation": {"source": "a calculated one from the Alexandria database", "space_group": "P2/m", "cell": {"a": 8.517, "b": 4.784, "c": 9.421, "beta": 106.87}, "sites": [["Ba", "2m", 0.252, 0, 0.771], ["Ba", "2n", 0.2415, 0.5, 0.2205], ["Ag", "1a", 0, 0, 0], ["Tl", "1e", 0.5, 0.5, 0], ["I", "1f", 0, 0.5, 0.5], ["I", "1g", 0.5, 0, 0.5]]}}, "values": {"formation_energy_eV_per_atom": -0.967, "energy_above_hull_meV_per_atom": 61, "cohesive_energy_eV_per_atom": 3.13, "band_gap_eV": 0.0, "states_at_fermi_level_per_eV_per_atom": 0.54, "unenhanced_sommerfeld_coefficient_mJ_per_K2_per_mol_of_atoms": 1.27, "density_g_per_cm3": 5.31, "volume_Å3_per_atom": 43.64, "magnetic_order": "ferromagnetic", "kind_of_order_is_decided_in_this_method": false, "net_moment_μB_per_formula_unit": 0.63, "formation_energy_with_spin_orbit_eV_per_atom": -0.983, "band_gap_with_spin_orbit_eV": 0.0, "states_at_fermi_level_with_spin_orbit_per_eV_per_atom": 0.55, "dimensions_of_bonding": 3, "is_polar": false, "nearest_neighbours_Å": {"Ba–Ag": 3.39, "Ba–Tl": 3.4, "Ba–I": 3.63}, "neighbours": {"Ba1": "1 Ag at 3.40 Å, 2 Tl at 3.44 Å and 3 I (2 at 3.63 and 1 at 3.68 Å)", "Ba2": "2 Ag at 3.39 Å, 1 Tl at 3.40 Å and 3 I (1 at 3.68 and 2 at 3.69 Å)", "Ag": "6 Ba (4 at 3.39 and 2 at 3.40 Å) [octahedron]", "Tl": "6 Ba (2 at 3.40 and 4 at 3.44 Å) [octahedron, angles 87 to 93°]", "I1": "6 Ba (4 at 3.63 and 2 at 3.68 Å) [IBa₆ octahedron, angles 81 to 99°]", "I2": "6 Ba (2 at 3.68 and 4 at 3.69 Å) [IBa₆ octahedron, angles 80 to 100°]"}, "lowest_mixture_of_other_formulas": [{"formula": "Ba5Tl2I2", "space_group": "Cmce", "share_of_atoms": 0.469, "formation_energy_eV_per_atom": -1.006, "structure_is_from": "OQMD"}, {"formula": "Ba2Ag2I", "space_group": "R-3m", "share_of_atoms": 0.312, "formation_energy_eV_per_atom": -0.83, "structure_is_from": "Alexandria"}, {"formula": "TlBa5I4", "space_group": "I4/m", "share_of_atoms": 0.208, "formation_energy_eV_per_atom": -1.427, "structure_is_from": "Alexandria"}, {"formula": "Ba", "share_of_atoms": 0.01}], "energy_above_that_mixture_meV_per_atom": 61}, "notes_on_the_results": {"notes": ["Through its 3 I, each Ba shares edges with 3 Ba, and corners with 9 Ba (Ba–I–Ba 80 to 180°). That count leaves out Ag and Tl.", "The magnetic order is undecided, since no order with opposed spins was tried. DFT often gives a metal weak moments that the real one lacks, so this one's may not be real."]}, "run_times": {"relaxation_and_ground_state": ["The learned potential PET-MAD, first guess at the structure, which DFT may not use (8 atoms): 15 s on 4 vCPUs (AMD EPYC).", "Our DFT code, r²SCAN+rVV10 single point, 2 runs (8 atoms): 26 s (100 k-points, light settings) and 35 s (32 k-points, spin-polarised) on 4 vCPUs (Intel Xeon).", "Our DFT code, r²SCAN+rVV10 single point, 2 runs (8 atoms, 100 k-points, spin-polarised, light settings): 11 to 14 s each on 16 vCPUs (Intel Xeon).", "Our DFT code, r²SCAN+rVV10 relaxation, 4 runs (8 atoms): from 24 s (120 k-points, 5 steps) to 92 s (120 k-points, spin-polarised, 6 steps) on 16 vCPUs (Intel Xeon), summing to 3.7 min.", "Our DFT code, r²SCAN+rVV10 single point with band energies (8 atoms, 270 k-points, bands at 208 k-points, spin-polarised): 85 s on 16 vCPUs (Intel Xeon).", "Our DFT code, r²SCAN+rVV10 single point with density of states (8 atoms, 54 k-points, 432-point k-mesh for the density of states, spin-polarised): 34 s on 16 vCPUs (Intel Xeon).", "Our DFT code, r²SCAN+rVV10+SOC single point with density of states (8 atoms, 54 k-points, 432-point k-mesh for the density of states): 1.8 min on 16 vCPUs (Intel Xeon).", "Together these used 2.2 vCPU-hours."]}}